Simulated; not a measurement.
{"material": "amorphous SiO₂/largely crystalline HfO₂ with an oxide layer of 50% V and 50% Y", "family": "dipole layers between amorphous silica and largely crystalline hafnia", "design": {"dopant": "V", "codopant": "Y", "share": 50}, "added_cations_1e14_per_cm2": {"V": 3.63, "Y": 3.63}, "method": "Learned potentials made this structure. NEP89 quenched the two films, and PET-MAD relaxed them, and then, with every mass set to 25 u, melted the middle of the stack at 5000 K, held it at 3200 K for 4.5 ps, cooled it to 1400 K in 9 ps and then to 100 K, and relaxed it. r²SCAN at 500 eV (PAW, Γ point, dipole correction) then relaxed it for up to 12 steps, towards 0.12 eV/Å. Atoms tagged 0 stayed where the potentials put them, and those tagged 2 moved as one body. The undoped stacks' and crystalline oxides' values were calculated beforehand in the DFT code, with the same PAW files. A threshold shift is the vacuum step of a blank, which is the same stack with a layer of HfO₂, less this stack's.", "check_against_measurements": "This method missed its check: for six elements, differences between mean shifts were 0.32 V off, where 0.25 was allowed and predicting no change gives 0.44. That supports a large change's direction, and not its size. The other quantities are unchecked. No measured shift was compared for V. Measured with Y alone, in other stacks: −0.14 V for 0.1 nm of its oxide, and −0.22 V for 0.7 nm (Zheng et al., IEEE Transactions on Electron Devices, 2022).", "limits": "There is no silicon channel, gate metal or fixed charge, and the layer was put at the interface by hand. The potentials have no explicit long-range electrostatics. PET-MAD's energies favour large dipoles more than r²SCAN's do, so it probably exaggerates differences between layers. The slab's free faces can set its gap. The melt's height is fixed by an assumed volume for each oxide, which the added thickness mostly repeats.", "note": "This is one small glass. Its step scatters from glass to glass by 0.6 to 1.2 V, depending on the layer, so only the mean of many is a prediction. A state's shares are as the DFT code divides it among the atoms, and another division would give other shares.", "zero_of_the_shifts": "The blank only adds HfO₂ to HfO₂, which should shift nothing, yet its vacuum step lies 0.26 ± 0.05 V from that of the stack with no layer, for an unknown cause. So the zero of these shifts is unsure by about that much, and those from the blank were mostly more negative than the measured ones. This layer's mean shift is negative from the blank and positive from the stack with no layer, so the calculation doesn't show which way it moves a threshold.", "threshold_shift_of_all_cells_V": {"mean": -0.261, "standard_error": 0.068, "cells": 127, "mean_from_the_stack_with_no_layer": 0.007}, "r2SCAN": {"vacuum_step_hafnia_less_silica_eV": -1.553, "slab_gap_eV": 2.115, "highest_filled_state_shares": {"O": 0.95, "Si": 0.01, "Hf": 0.03, "V": 0.0, "Y": 0.0}, "lowest_empty_state_shares": {"O": 0.28, "Si": 0.02, "Hf": 0.01, "V": 0.69, "Y": 0.0}, "threshold_shift_V": 0.258, "largest_force_left_eV_per_angstrom": 0.056, "dopants": {"V": {"effective_coordination_number": 3.83, "oxygen_bond_angstrom": 1.701, "share_of_its_oxygens_on_Si": 0.27, "share_of_its_oxygens_on_Hf": 0.4}, "Y": {"effective_coordination_number": 5.15, "oxygen_bond_angstrom": 2.229, "share_of_its_oxygens_on_Si": 0.19, "share_of_its_oxygens_on_Hf": 0.62}}, "Si_O_Si_bridges": 43, "oxygens_on_one_Si": 10, "O_O_bonds": 0}, "structure_from_the_learned_potentials": {"cell_angstrom": [10.5, 10.5, 30.0], "elements": "O O Si O O O O Si O O O Si O O O Si O Si Si O O O O O O O Si O Si Si O O O Si O O Si O Si O Si O O O O Si O O Si O Si O O O O Si O O Si O O Si Si O O Si Si O Si Si O O O O Hf O O O O O O O O O Hf Hf O Hf Hf O O Hf O Hf O O O Hf O Hf Hf O O O O O O Hf Hf O O O Hf Hf O O Hf O Hf O O Hf O O O Hf O O O O Hf Hf O Hf O O O Hf O O O O Hf Hf V O O O Y O O O V O O O V V Y O O O O O O O Y Y", "tags": "100010011000011001001011001001101010111110011001111100111000010011110011221211122212221211122112112121212221221112121211222212211112221121112121111111111111111111111111", "positions_angstrom": [[6.383, 9.576, 9.93], [10.329, 9.98, 5.652], [3.38, 1.358, 6.355], [6.757, 5.049, 8.549], [0.661, 9.51, 10.224], [6.169, 8.656, 5.852], [4.841, 9.188, 8.034], [3.475, 8.728, 11.976], [5.879, 3.986, 14.33], [3.032, 5.545, 5.427], [8.821, 7.913, 5.728], [7.364, 7.682, 6.396], [7.902, 3.769, 6.58], [7.622, 7.556, 10.672], [2.699, 2.81, 10.372], [0.332, 0.782, 6.471], [10.494, 8.426, 7.761], [3.869, 2.248, 9.405], [10.331, 9.633, 8.85], [9.469, 2.91, 8.576], [9.033, 4.503, 10.634], [4.723, 3.605, 9.176], [4.683, 6.005, 10.106], [4.653, 0.933, 9.98], [10.488, 4.592, 6.872], [1.016, 7.548, 5.462], [10.139, 3.559, 9.921], [3.54, 8.05, 6.09], [9.413, 3.357, 7.016], [4.23, 5.99, 11.679], [10.004, 3.713, 16.465], [0.295, 0.471, 8.074], [10.466, 2.459, 11.066], [10.304, 8.426, 6.13], [3.118, 7.101, 12.002], [1.853, 0.997, 6.035], [0.412, 1.938, 12.585], [10.355, 8.131, 12.363], [2.41, 3.63, 11.797], [7.843, 3.155, 12.734], [9.593, 2.52, 15.419], [9.912, 2.078, 6.148], [6.963, 6.157, 6.092], [6.46, 4.415, 11.022], [0.804, 4.556, 9.328], [3.625, 4.202, 6.193], [1.872, 6.428, 7.593], [1.24, 4.725, 12.012], [7.559, 8.632, 9.407], [2.13, 9.485, 12.384], [5.657, 4.776, 9.678], [10.236, 2.635, 13.904], [3.558, 1.579, 7.962], [3.666, 2.724, 5.504], [1.997, 2.343, 12.73], [4.851, 9.864, 9.541], [3.818, 9.0, 10.407], [4.324, 0.111, 5.888], [2.386, 6.914, 6.109], [5.187, 4.408, 6.561], [7.48, 7.823, 7.995], [0.595, 9.469, 11.872], [4.714, 9.126, 6.433], [2.556, 3.998, 7.417], [0.023, 0.364, 12.514], [7.886, 4.383, 11.735], [6.931, 2.74, 14.044], [3.791, 4.494, 12.12], [6.7, 4.818, 6.938], [1.29, 4.928, 7.829], [1.105, 6.095, 17.178], [8.791, 9.645, 9.314], [6.466, 5.697, 24.508], [1.216, 8.451, 22.748], [3.157, 3.372, 19.334], [1.208, 5.723, 22.556], [9.408, 6.199, 15.131], [4.83, 7.676, 18.957], [6.368, 6.633, 15.083], [4.72, 8.453, 22.736], [4.718, 0.478, 22.551], [6.466, 0.447, 24.504], [2.684, 6.984, 20.046], [2.964, 5.698, 24.502], [9.969, 9.571, 23.045], [8.214, 1.734, 24.141], [3.038, 4.612, 20.98], [8.215, 6.983, 24.138], [1.079, 0.421, 20.365], [2.682, 1.724, 20.43], [2.924, 8.057, 16.888], [4.716, 1.736, 24.135], [4.715, 3.201, 22.746], [4.55, 0.605, 20.473], [8.643, 4.67, 18.718], [9.966, 8.136, 24.573], [10.065, 6.805, 19.948], [8.398, 0.472, 20.439], [6.464, 8.138, 24.56], [4.903, 6.092, 20.308], [4.716, 6.988, 24.13], [1.226, 9.559, 18.682], [6.464, 2.888, 24.569], [0.365, 1.397, 18.652], [1.212, 3.198, 22.745], [9.963, 5.694, 24.508], [8.222, 8.448, 22.748], [9.659, 5.597, 17.024], [9.961, 4.318, 23.038], [9.962, 2.886, 24.566], [6.518, 4.653, 20.788], [3.165, 2.384, 17.523], [8.35, 5.867, 20.421], [2.962, 4.319, 23.038], [9.963, 9.74, 20.957], [2.969, 8.137, 24.559], [8.208, 7.903, 15.557], [9.969, 0.445, 24.517], [1.161, 5.745, 20.45], [8.19, 7.05, 17.402], [2.963, 2.887, 24.565], [2.969, 9.57, 23.034], [8.221, 0.472, 22.56], [4.717, 5.723, 22.553], [3.943, 0.313, 15.821], [1.214, 1.734, 24.137], [2.97, 0.446, 24.502], [5.006, 2.333, 19.733], [10.038, 1.776, 20.94], [6.451, 10.184, 20.69], [9.932, 3.04, 19.391], [6.466, 4.319, 23.04], [8.212, 3.194, 22.745], [1.213, 6.985, 24.137], [1.223, 4.173, 19.125], [8.548, 9.968, 18.632], [8.213, 5.722, 22.556], [3.023, 8.584, 18.892], [4.584, 4.798, 18.87], [2.968, 9.702, 20.808], [1.211, 0.476, 22.556], [6.851, 7.13, 20.212], [6.472, 9.57, 23.035], [10.164, 10.233, 17.456], [4.298, 1.135, 17.218], [6.765, 9.128, 16.241], [7.984, 2.687, 15.269], [4.313, 10.315, 18.554], [0.245, 6.23, 13.202], [3.862, 5.543, 15.991], [9.958, 1.12, 16.083], [6.474, 4.757, 16.833], [2.437, 6.598, 16.173], [6.206, 1.367, 13.801], [7.535, 8.366, 13.458], [5.812, 1.796, 17.118], [7.194, 7.192, 12.321], [5.597, 5.244, 15.539], [5.587, 10.041, 14.569], [9.928, 4.445, 20.985], [5.606, 6.547, 12.444], [4.669, 9.091, 12.944], [9.824, 8.868, 16.081], [8.078, 2.124, 19.331], [8.218, 5.78, 12.621], [1.817, 6.803, 14.655], [6.787, 8.553, 18.439], [6.514, 3.489, 18.638]]}, "structure_after_r2SCAN": {"cell_angstrom": [10.5, 10.5, 30.0], "elements": "O O Si O O O O Si O O O Si O O O Si O Si Si O O O O O O O Si O Si Si O O O Si O O Si O Si O Si O O O O Si O O Si O Si O O O O Si O O Si O O Si Si O O Si Si O Si Si O O O O Hf O O O O O O O O O Hf Hf O Hf Hf O O Hf O Hf O O O Hf O Hf Hf O O O O O O Hf Hf O O O Hf Hf O O Hf O Hf O O Hf O O O Hf O O O O Hf Hf O Hf O O O Hf O O O O Hf Hf V O O O Y O O O V O O O V V Y O O O O O O O Y Y", "tags": "100010011000011001001011001001101010111110011001111100111000010011110011221211122212221211122112112121212221221112121211222212211112221121112121111111111111111111111111", "positions_angstrom": [[6.364, 9.44, 9.992], [10.329, 9.98, 5.652], [3.38, 1.358, 6.355], [6.757, 5.049, 8.549], [0.674, 9.467, 10.211], [6.169, 8.656, 5.852], [4.841, 9.188, 8.034], [3.488, 8.688, 11.922], [6.052, 3.703, 14.099], [3.032, 5.545, 5.427], [8.821, 7.913, 5.728], [7.364, 7.682, 6.396], [7.902, 3.769, 6.58], [7.685, 7.441, 10.632], [2.745, 2.727, 10.351], [0.332, 0.782, 6.471], [10.494, 8.426, 7.761], [3.93, 2.213, 9.391], [10.331, 9.633, 8.85], [9.469, 2.91, 8.576], [9.112, 4.502, 10.604], [4.723, 3.605, 9.176], [4.741, 5.978, 10.087], [4.783, 0.93, 9.928], [10.488, 4.592, 6.872], [1.016, 7.548, 5.462], [10.194, 3.522, 9.909], [3.54, 8.05, 6.09], [9.413, 3.357, 7.016], [4.246, 5.943, 11.638], [10.225, 3.349, 16.571], [0.295, 0.471, 8.074], [10.528, 2.404, 11.034], [10.304, 8.426, 6.13], [3.138, 7.06, 11.904], [1.853, 0.997, 6.035], [0.496, 1.853, 12.541], [10.372, 8.049, 12.332], [2.481, 3.538, 11.77], [8.071, 3.003, 12.607], [9.759, 2.309, 15.387], [9.912, 2.078, 6.148], [6.963, 6.157, 6.092], [6.524, 4.314, 11.005], [0.853, 4.52, 9.325], [3.625, 4.202, 6.193], [1.872, 6.428, 7.593], [1.3, 4.609, 11.972], [7.579, 8.582, 9.421], [2.143, 9.402, 12.398], [5.697, 4.733, 9.688], [10.401, 2.543, 13.899], [3.558, 1.579, 7.962], [3.666, 2.724, 5.504], [2.088, 2.233, 12.682], [4.874, 9.839, 9.54], [3.75, 9.056, 10.359], [4.324, 0.111, 5.888], [2.386, 6.914, 6.109], [5.187, 4.408, 6.561], [7.48, 7.823, 7.995], [0.616, 9.391, 11.858], [4.714, 9.126, 6.433], [2.556, 3.998, 7.417], [0.053, 0.297, 12.481], [7.967, 4.287, 11.689], [7.183, 2.518, 13.906], [3.842, 4.438, 12.08], [6.7, 4.818, 6.938], [1.29, 4.928, 7.829], [1.454, 5.725, 16.923], [8.786, 9.631, 9.328], [6.761, 5.282, 24.198], [1.511, 8.036, 22.437], [3.449, 2.936, 19.035], [1.503, 5.309, 22.246], [9.646, 5.862, 15.094], [5.071, 7.22, 18.713], [6.609, 6.356, 14.855], [5.015, 8.038, 22.425], [5.014, 0.063, 22.24], [6.762, 0.032, 24.193], [2.892, 6.595, 19.789], [3.259, 5.284, 24.192], [10.264, 9.156, 22.735], [8.51, 1.319, 23.83], [3.318, 4.212, 20.663], [8.51, 6.568, 23.827], [1.37, 0.032, 20.053], [2.996, 1.308, 20.162], [3.234, 7.746, 16.63], [5.011, 1.321, 23.824], [5.01, 2.787, 22.435], [4.838, 0.193, 20.181], [8.759, 4.235, 18.456], [10.261, 7.721, 24.262], [10.338, 6.166, 19.202], [8.703, 0.083, 20.136], [6.759, 7.724, 24.249], [5.156, 5.648, 20.026], [5.011, 6.573, 23.819], [1.508, 9.172, 18.391], [6.759, 2.474, 24.259], [0.688, 1.008, 18.327], [1.507, 2.784, 22.434], [10.258, 5.279, 24.198], [8.517, 8.033, 22.437], [9.932, 5.365, 17.04], [10.256, 3.903, 22.727], [10.258, 2.472, 24.255], [6.807, 4.229, 20.482], [3.425, 1.938, 17.25], [8.552, 5.425, 20.117], [3.258, 3.904, 22.727], [10.271, 9.333, 20.656], [3.264, 7.723, 24.248], [8.388, 7.544, 15.436], [10.264, 0.031, 24.206], [1.434, 5.282, 20.11], [8.371, 6.731, 17.266], [3.258, 2.473, 24.254], [3.264, 9.156, 22.724], [8.517, 0.058, 22.249], [5.012, 5.308, 22.242], [4.161, -0.098, 15.566], [1.509, 1.32, 23.826], [3.266, 0.032, 24.191], [5.303, 1.899, 19.413], [10.335, 1.391, 20.584], [6.747, 9.758, 20.372], [10.187, 2.643, 18.994], [6.761, 3.905, 22.729], [8.508, 2.78, 22.435], [1.508, 6.57, 23.826], [1.525, 3.723, 18.827], [8.86, 9.559, 18.377], [8.508, 5.308, 22.246], [3.283, 8.174, 18.64], [4.856, 4.358, 18.586], [3.26, 9.292, 20.514], [1.506, 0.061, 22.246], [7.102, 6.734, 20.002], [6.768, 9.156, 22.724], [10.423, 9.872, 17.168], [4.565, 0.698, 16.952], [6.982, 8.808, 16.114], [8.165, 2.59, 15.196], [4.642, 9.866, 18.28], [0.344, 6.128, 13.134], [4.07, 5.222, 15.671], [10.006, 0.815, 15.891], [6.615, 4.476, 16.609], [2.692, 6.318, 15.9], [6.573, 1.098, 13.637], [7.623, 8.264, 13.374], [6.082, 1.349, 16.777], [7.235, 7.074, 12.271], [5.799, 4.97, 15.291], [5.919, 9.776, 14.378], [10.2, 4.07, 20.664], [5.634, 6.466, 12.406], [4.747, 8.995, 12.821], [10.054, 8.512, 15.815], [8.353, 1.692, 18.992], [8.237, 5.669, 12.61], [2.035, 6.63, 14.418], [6.971, 8.248, 18.281], [6.782, 3.038, 18.266]]}, "run_times": ["melt and quench of 2 cells with the learned potential PET-MAD, 64 runs (168 atoms): 2,280 to 5,525 s each on 4 vCPUs (AMD EPYC, Intel Xeon).", "r²SCAN relaxation, 128 runs (168 atoms): 89 to 735 s each on 16 vCPUs (AMD EPYC, Intel Xeon).", "HSE06 single point, 4 runs (168 atoms): 454 to 712 s each on 16 vCPUs (AMD EPYC)."]}